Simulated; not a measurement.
{"formula": "VCoRuRh", "space_group": "Pmmm", "property": "relaxed structure and formation energy", "method": {"name": "r²SCAN", "program": "dft", "known_error": "On magnetic metals in our tests, it missed measured formation enthalpies by 0.08 eV per atom and volumes by 2% on average. Its competing phases and elements may have used any of our builds. Put on one zero, their energies agreed within 0.13 meV per atom in nine of ten, but about one magnetic run in fifty ended in another state."}, "notes": ["A learned potential took the relaxation's first steps, and DFT finished it. No distortion of lower symmetry was looked for, except any that an order of spins or orbitals brings, so the crystal may be unstable against one.", "The hull is built from a list of measured and predicted phases of these elements, in the same method. Most of those were relaxed by a learned potential and then loosely by DFT, which in a few left the potential's cell as it was.", "In our tests the cohesive energies of 22 transition metals missed by 0.4 eV per atom on average, and a compound carries its elements' errors in proportion.", "The states at the Fermi level are averaged over about 0.1 eV.", "Our list of phases has no other structure of this formula, so none was compared.", "r²SCAN puts the magnetic metals Cr, Fe and Co too low in energy beside many of their compounds, so one that has been made can seem unstable, most of all where that element is among its competing phases. In our tests, the formation energies of CoSb, Co₂P, Zr₂Co, HfCo₂, FeGe, FeSi and Cr₃Si lay about 0.1 to 0.2 eV per atom above measured ones, but those of Pt's alloys with Cr or Fe (CrPt₃, FePt, FePt₃ and Fe₃Pt) lay about as far below.", "r²SCAN can give a metal moments that are too large, or that the real one lacks, and can choose the wrong order."], "values": {"formation_energy_eV_per_atom": -0.184, "energy_above_hull_meV_per_atom": 81, "cohesive_energy_eV_per_atom": 5.47, "band_gap_eV": 0.0, "states_at_fermi_level_per_eV_per_atom": 0.76, "unenhanced_sommerfeld_coefficient_mJ_per_K2_per_mol_of_atoms": 1.78, "density_g_per_cm3": 10.26, "volume_Å3_per_atom": 12.7, "magnetic_order": "antiferromagnetic", "kind_of_order_is_decided_in_this_method": true, "net_moment_μB_per_formula_unit": 0.0, "dimensions_of_bonding": 3, "is_polar": false, "nearest_neighbours_Å": {"Co–Ru": 2.59, "V–Rh": 2.59}, "neighbours": {"V": "4 Rh at 2.59 Å, 4 Ru at 2.60 Å and 4 Co at 2.68 Å [cuboctahedron]", "Co": "4 Ru at 2.59 Å, 4 Rh at 2.60 Å and 4 V at 2.68 Å [cuboctahedron]", "Ru": "4 Co at 2.59 Å, 4 V at 2.60 Å and 4 Rh at 2.68 Å [cuboctahedron]", "Rh": "4 V at 2.59 Å, 4 Co at 2.60 Å and 4 Ru at 2.68 Å [cuboctahedron]"}, "shortest_distances_of_other_pairs_Å": {"V–V": 3.54, "Co–Co": 3.54, "Ru–Ru": 3.54, "Rh–Rh": 3.54}, "lowest_mixture_of_other_formulas": [{"formula": "V3Ru5", "space_group": "Pbam", "share_of_atoms": 0.375, "formation_energy_eV_per_atom": -0.29, "structure_is_by_analogy": true}, {"formula": "VRh3", "space_group": "P6_3/mmc", "share_of_atoms": 0.333, "formation_energy_eV_per_atom": -0.424, "structure_is_from": "the Materials Project"}, {"formula": "Co", "share_of_atoms": 0.25}, {"formula": "V5Ru3", "space_group": "Cmmm", "share_of_atoms": 0.042, "formation_energy_eV_per_atom": -0.367, "structure_is_from": "Alexandria"}], "energy_above_that_mixture_meV_per_atom": 81}, "structure": {"cell": {"a": 3.545, "b": 3.793, "c": 3.779}, "sites": [["V", "1a", 0, 0, 0], ["Co", "1g", 0, 0.5, 0.5], ["Ru", "1f", 0.5, 0.5, 0], ["Rh", "1d", 0.5, 0, 0.5]], "relaxed_in": "r²SCAN", "before_relaxation": {"source": "a calculated one from the Alexandria database", "space_group": "Pmmm", "cell": {"a": 3.621, "b": 3.746, "c": 3.794}, "sites": [["V", "1a", 0, 0, 0], ["Co", "1g", 0, 0.5, 0.5], ["Ru", "1f", 0.5, 0.5, 0], ["Rh", "1d", 0.5, 0, 0.5]]}}, "notes_on_the_results": {"notes": ["The formation energy is relative to bcc V, ferromagnetic fcc Co (lower in r²SCAN than its usual form), hcp Ru and fcc Rh.", "The VRh₃ in the mixture lies 9 meV per atom below a measured form, which is in space group Pm-3m (COD 1523066)."]}, "run_times": {"relaxation_and_ground_state": ["The learned potential PET-OMat, first guess at the structure, which DFT may not use (4 atoms): 8 s on 4 vCPUs (AMD EPYC).", "r²SCAN single point (4 atoms, 200 k-points, spin-polarised): 15 s on 4 vCPUs (AMD EPYC).", "r²SCAN relaxation (4 atoms, 686 k-points, spin-polarised, 8 steps): 38 s on 4 vCPUs (AMD EPYC).", "r²SCAN relaxation, 3 runs (spin-polarised): from 18 s (8 atoms, 392 k-points, 5 steps) to 32 s (4 atoms, 4,056 k-points, 5 steps) on 16 vCPUs (AMD EPYC), summing to 68 s.", "r²SCAN single point, 13 runs (light settings): from 10 s (4 atoms, 896 k-points) to 36 s (8 atoms, 448 k-points, spin-polarised) on 4 vCPUs (AMD EPYC), summing to 4.7 min.", "r²SCAN single point, 6 runs (spin-polarised): from 11 s (8 atoms, 432 k-points, light settings) to 34 s (8 atoms, 2,028 k-points) on 16 vCPUs (AMD EPYC), summing to 1.9 min.", "r²SCAN single point with band energies (8 atoms, 2,028 k-points, bands at 342 k-points, spin-polarised): 49 s on 16 vCPUs (AMD EPYC).", "Together these used 84 vCPU-minutes."]}}